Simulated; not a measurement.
{"formula": "Cs6SrCl8", "space_group": "R-3", "property": "electric field gradients and quadrupole couplings", "method": {"name": "r²SCAN+rVV10", "program": "dft", "known_error": "In our tests on 74 crystals, 83 quadrupole couplings of various elements lay typically 10% from the measured ones, and within 25% four times in five, though small ones can be far off."}, "notes": ["The gradients are for atoms at rest. Vzz is the tensor's principal value of largest size. A coupling is the size of eQVzz/h, for the isotope's tabulated quadrupole moment Q (Stone, IAEA, INDC(NDS)-0833, 2021). A site's number counts its element's sites in the structure's order.", "The remaining notes are on the crystal's structure and ground state.", "The gap of a halide in r²SCAN+rVV10 is typically 25 to 35% too narrow, by our tests."], "structure": {"cell": {"a": 9.925, "c": 19.985}, "sites": [["Cs", "18f", 0.0171, 0.4102, 0.9167], ["Sr", "3a", 0, 0, 0], ["Cl", "6c", 0, 0, 0.3438], ["Cl", "18f", 0.008, 0.2455, 0.0806]], "relaxed_in": "r²SCAN+rVV10", "starting_structure": "a calculated one from the Alexandria database"}, "values": {"sites": {"Cs": {"Vzz_1e21_V_per_m2": 3.28, "asymmetry": 0.54, "isotope": "133Cs", "quadrupole_coupling_size_MHz": 0.272, "highest_NQR_line_MHz": 0.057}, "Sr": {"Vzz_1e21_V_per_m2": 0.63, "asymmetry": 0.0, "isotope": "87Sr", "quadrupole_coupling_size_MHz": 4.64, "highest_NQR_line_MHz": 0.774}, "Cl1": {"Vzz_1e21_V_per_m2": 0.7, "asymmetry": 0.0, "Vzz_axis": "along c", "isotope": "35Cl", "quadrupole_coupling_size_MHz": 1.39, "highest_NQR_line_MHz": 0.694}, "Cl2": {"Vzz_1e21_V_per_m2": 1.67, "asymmetry": 0.42, "Vzz_axis": "towards a neighbouring Sr", "isotope": "35Cl", "quadrupole_coupling_size_MHz": 3.3, "highest_NQR_line_MHz": 1.7}}}, "ground_state": {"method": "r²SCAN+rVV10", "program": "dft", "energy_above_hull_meV_per_atom": 37, "magnetic_order": "none"}, "notes_on_the_results": {"notes": ["By Löwdin's projections, Cl1's p orbital along the axis of Vzz holds 1.84 electrons, and the two across it 1.83 each on average; Cl2's p orbital along the axis of Vzz holds 1.81 electrons, and the two across it 1.83 each on average. These counts move charge from anions to cations, so they compare only between sites with like neighbours, and to about 0.03 electron. In our tests an imbalance of under 0.2 electron followed the gradient poorly."]}, "run_times": {"this_property": ["r²SCAN+rVV10 single point with electric field gradients (15 atoms, 80 k-points): 10 s on 16 vCPUs (Intel Xeon).", "r²SCAN+rVV10 single point (15 atoms, 80 k-points): 22 s on 16 vCPUs (Intel Xeon).", "Together these used 8.5 vCPU-minutes."]}}